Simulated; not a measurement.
{"fragment": "SiF4", "formula": "SiF4", "covered_by": "Si*, 18 in the cell, or 16.2 a nm²", "face": "Mo(321)", "about": "Part of a network of reactions for the thermal atomic layer deposition of Mo on itself. The slab was cut from the crystal at rev-vdW-DF2's lattice (a = 3.149 Å), and is 8.2 Å thick, with its lowest 45% of atoms held. It has narrow (110) terraces, between close-packed steps. In rev-vdW-DF2's tests of this slab with Cl, CO and an adatom, a finer k-mesh than the energies' moved an energy of adsorption by up to 0.02 eV (0.9%), a wider cell (where the site was the same) by 0.010 eV (0.5%), and more held layers by 0.007 eV (0.4%), where the percentages are of those energies' mean size.", "method": "Plane-wave PAW DFT in our DFT code. rev-vdW-DF2 made the structures and vibrations, from starts that learned potentials proposed, and r²SCAN+rVV10, optB88-vdW and RPBE are single points on those structures. optB88-vdW is close kin to rev-vdW-DF2, so their agreement shows little. RPBE has no dispersion, so it binds large fragments too weakly, to the slab and to each other. A star marks what is adsorbed. Energies are electronic, with no zero-point energy unless they say so. PET-MAD ran with D3 dispersion. The slab is Mo66, with its lowest 30 atoms held, in a cell of 1.11 nm² by 27.5 Å, with a dipole correction. Its k-mesh is 2×2 shifted for structures and 3×3 for energies, which are extrapolated from a Gaussian smearing of 0.2 eV. Each energy had a search for lower electronic states. rev-vdW-DF2's also tested for a magnet, and the other methods have spin only where it found one. In a bond or a structure the slab's atoms are marked (s) and the layer's (l), and z is from the slab's highest atom under the layer alone. Atoms count as bonded within 1.22 times the sum of their covalent radii plus 0.1 Å, and hollows of different stacking aren't told apart. Wavenumbers are with the slab held still, so by the reduced mass the stretch of a bond to one of its atoms is too low, by up to about half where that atom is much the lighter. The layer is held still too, so the stretch of a heavy atom's bond to one of its light atoms can be several times too low. The layer serves as the surface. Its atoms stay near their places in the lowest arrangement found in which all touch the slab, and none of the slab's moves by over about 1.8 Å. Each energy is taken against that layer alone. Whatever the equation names is added to the whole layer. Whether such a layer would form, or last at a process's temperature, isn't tested here.", "the_layer_alone_in_rev-vdW-DF2": {"copies_by_their_bonds": {"Si to 3 Mo": 5, "Si to 2 Mo": 4, "Si to 6 Mo": 4, "Si to 1 Mo": 2, "Si to 4 Mo": 2, "Si to 5 Mo": 1}, "contacts_of_bonding_length_between_copies": {"Si–Si": 29}}, "known_errors": ["Against 9 binding energies of H, O and small molecules on Ru, Rh and Ir, derived from measurements, the mean absolute error was 0.33 eV (29% of the mean size) in rev-vdW-DF2, 0.49 (43%) in r²SCAN+rVV10, 0.33 (29%) in optB88-vdW and 0.29 (25%) in RPBE. In rev-vdW-DF2, all of them were too strong. RPBE's error is mostly that of NH₃ and two alkanes, which it binds too weakly or not at all. In rev-vdW-DF2, 7 differences between them of over 0.2 eV (0.61 on average) were 25% off, and 100% had the right sign. So rev-vdW-DF2 missed our pass mark (0.2 eV and 25%, with differences under 50% off and 85% right in sign). Trends between faces are barely tested. No measured case had a halogen, a precursor or a large ligand, or was on Mo or a compound.", "That check is of clean faces. Among spectators only two values were checked, water's binding among O on Ru and CO's barrier to burning among O on Rh (with 0.44 of a layer, against the measured 0.5), and the mean absolute error was 0.18 eV (20% of the mean size) in rev-vdW-DF2, 0.33 (37%) in r²SCAN+rVV10, 0.18 (21%) in optB88-vdW and 0.27 (30%) in RPBE. These are too few for a pass.", "A lower arrangement may exist. A fragment that is no step's reactant has seldom had such a start.", "Of 161 random states and tops on covered faces, a search twice as long from another seed found one lower by over 0.1 eV for 29 (18%), by 1.12 eV at most, and only a higher one for 25. It found one for 1 of the 2 that had none.", "In 14 random cases with no spin in the narrower cells, VASP's r²SCAN+rVV10 gave the saddles' heights over their two ends within 0.008 eV of this program's on average (1.0% of their mean size), and 0.04 eV at worst."], "search": "The learned potential PET-MAD relaxed 112 starts, and then 96 changes to the lowest. The starts brought the free molecule down onto the layer, so a lower form may lie behind a barrier. Another learned potential relaxed the lowest again, with more starts. DFT relaxed 5 of the proposed structures.", "reaction": "SiF4(g) → SiF4*", "its_energy_eV": {"covered": {"rev-vdW-DF2": -0.24, "r²SCAN+rVV10": -0.29, "optB88-vdW": -0.33, "RPBE": 0.12, "range": "0.45 eV, 184% of their mean size (0.09 eV without RPBE)", "signs": "differ, but only by RPBE's"}, "clean": {"rev-vdW-DF2": -0.28, "r²SCAN+rVV10": -0.43, "optB88-vdW": -0.35, "RPBE": 0.13}}, "rise_from_the_clean_face_eV": {"rev-vdW-DF2": 0.03, "r²SCAN+rVV10": 0.14, "optB88-vdW": 0.02, "RPBE": -0.01, "range": "0.15 eV, of values near zero (0.12 eV without RPBE)", "signs": "too near zero to tell"}, "in_rev-vdW-DF2": {"bonded": "no bond to the slab", "bonded_on_the_clean_face": "no bond to the slab", "bonds_to_the_slab_Å": "none, and the nearest contact is 3.45 Å", "own_bonds_Å": {"F1–Si2": 1.57, "Si2–F3": 1.57, "Si2–F4": 1.57, "Si2–F5": 1.58}, "bader_charge_e": -0.06, "bader_charges_e": {"F1": -0.84, "Si2": 3.31, "F3": -0.83, "F4": -0.85, "F5": -0.86}, "work_function_eV": {"the_layer_alone": 4.81, "with_it": 4.81}, "wavenumbers_cm-1": "18 19 30 31 35 47 249 250 358 361 365 752 970 976 983", "structure_Å": "F1 0.00 0.00 4.81; Si2 -1.55 0.23 4.98; F3 -1.97 -0.11 6.45; F4 -1.89 1.73 4.67; F5 -2.34 -0.71 3.98"}, "run_times": ["a search for a fragment's layers with the learned potential PET-MAD (92 atoms): 1,812 s on 16 vCPUs (AMD EPYC).", "anneals by molecular dynamics, and relaxations with a learned potential, and not DFT (84 atoms): 105 s on one shared H100.", "relaxations with a learned potential, and not DFT, 2 runs (84 to 89 atoms): 1 to 11 s each on one shared H100.", "rev-vdW-DF2 relaxation of a slab in our DFT code, 9 runs (84 to 89 atoms): 107 to 566 s each on 16 vCPUs (AMD EPYC, Intel Xeon).", "rev-vdW-DF2 single point on a slab in our DFT code, with a search for lower electronic states, 4 runs (84 to 89 atoms): 30 to 689 s each on 16 vCPUs (AMD EPYC).", "a search for a fragment's poses with the learned potential PET-MAD (89 atoms): 624 s on 16 vCPUs (AMD EPYC).", "r²SCAN+rVV10 single point on a slab in our DFT code, with a search for lower electronic states, 2 runs (84 to 89 atoms): 167 to 209 s each on 16 vCPUs (AMD EPYC).", "optB88-vdW single point on a slab in our DFT code, with a search for lower electronic states, 2 runs (84 to 89 atoms): 59 to 183 s each on 16 vCPUs (AMD EPYC, Intel Xeon).", "RPBE single point on a slab in our DFT code, with a search for lower electronic states, 2 runs (84 to 89 atoms): 95 to 106 s each on 16 vCPUs (AMD EPYC, Intel Xeon).", "rev-vdW-DF2 force constants of an adsorbate by finite differences in our DFT code (89 atoms): 476 s on 16 vCPUs (AMD EPYC)."]}